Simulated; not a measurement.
{"formula": "Gd16Ir4In4O", "space_group": "F-43m", "property": "Mössbauer parameters", "of": {"nucleus": "155Gd"}, "method": {"name": "r²SCAN", "program": "dft", "known_error": "In our tests its isomer shifts missed 17 measured ones by 0.02 mm/s on average, of a range of 0.7."}, "notes": ["The parameters are for atoms at rest. Velocities are for the γ ray of 86.5 keV. The coupling is eQVzz, for the ground level's tabulated quadrupole moment Q of +1270 mb (Stone, IAEA, INDC(NDS)-0833, 2021). A site's number counts its element's sites in the structure's order.", "The isomer shift is against a source in SmPd₃, from the density at the nucleus by a straight line that is fitted to the measured shifts of 17 sites. Thirteen of those sites are in closely related silicides, and none is in an oxide. In our tests on three metals, Vzz was 0.4 to 1.6 times the measured one.", "Spin–orbit coupling is left out, which can move the gradients at and beside Gd, Ir and In. In our tests it moved some heavy elements' by next to nothing, and Bi's in Bi₂Se₃ by over half.", "The gradients are those of the magnetic state, whose order, uneven filling of the orbitals or slight distortion can give a site a gradient or an asymmetry that the structure's symmetry forbids.", "A range runs over a site's atoms, which the magnetic state makes differ.", "The remaining notes are on the crystal's structure and ground state.", "r²SCAN can choose the wrong magnetic order in a metal."], "caution": "The crystal's structure or ground state is in some doubt; see the notes after the results.", "structure": {"cell": {"a": 13.729}, "sites": [["Gd", "16e", 0.4018, 0.4018, 0.4018], ["Gd", "24f", 0.1835, 0, 0], ["Gd", "24g", 0.5581, 0.25, 0.25], ["Ir", "16e", 0.609, 0.609, 0.609], ["In", "16e", 0.1684, 0.1684, 0.1684], ["O", "4a", 0, 0, 0]], "relaxed_in": "r²SCAN", "starting_structure": "a calculated one from the Open Quantum Materials Database"}, "values": {"sites": {"Gd1": {"isomer_shift_mm_per_s": {"from": 0.06, "to": 0.08}, "quadrupole_coupling_mm_per_s": {"from": -1.02, "to": -0.81}, "Vzz_1e21_V_per_m2": {"from": -2.31, "to": -1.85}, "asymmetry": {"from": 0.11, "to": 0.8}}, "Gd2": {"isomer_shift_mm_per_s": {"from": 0.25, "to": 0.27}, "quadrupole_coupling_mm_per_s": {"from": -1.23, "to": 1.19}, "Vzz_1e21_V_per_m2": {"from": -2.8, "to": 2.71}, "asymmetry": {"from": 0.02, "to": 0.77}}, "Gd3": {"isomer_shift_mm_per_s": {"from": 0.12, "to": 0.16}, "quadrupole_coupling_mm_per_s": {"from": -5.28, "to": -4.7}, "Vzz_1e21_V_per_m2": {"from": -12.0, "to": -10.7}, "asymmetry": {"from": 0.22, "to": 0.45}, "Vzz_axis": "along ⟨110⟩"}}, "mean_isomer_shift_mm_per_s": 0.17}, "ground_state": {"method": "r²SCAN", "program": "dft", "energy_above_hull_meV_per_atom": 2, "magnetic_order": "ferrimagnetic", "kind_of_order_is_decided_in_this_method": false}, "notes_on_the_results": {"notes": ["No hyperfine field is given, since in our tests at Eu and Gd its contact part was 3 to 8 times the whole measured field.", "The remaining notes are on the crystal's structure and ground state.", "The magnetic order is undecided, since the lowest states are too close to rank with confidence.", "In its magnetic order, a distortion strains the crystal by up to 0.4% and shifts atoms by up to 0.05 Å, which is averaged out in the structure that is given."]}, "run_times": {"this_property": ["r²SCAN single point with electric field gradients, 2 runs (25 atoms, spin-polarised): 3.7 min (96 k-points) and 6.6 min (162 k-points) on 16 vCPUs (AMD EPYC)."]}}